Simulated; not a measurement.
{"formula": "CdZn3O4", "space_group": "Pmn2_1", "property": "surface energy and band edges", "of": {"face": "(1 1 0)", "termination": "CdO, with ZnO at 0.34 Å beneath it as cut"}, "method": {"name": "r²SCAN on a slab, with HSE06 for the band edges that are marked so", "program": "dft", "known_error": "In our tests on ten faces, ionisation energies were on average 0.4 eV off in HSE06 and 0.8 in r²SCAN, and up to 1.1 and 1.7 too low (MgO), and seven faces' affinities 0.3 and 0.4 eV off on average, and up to 0.9 and 1.2; the surface energy is untested."}, "notes": ["The cut breaks 8.5 Zn–O (1.97 to 1.99 Å) and 4.3 Cd–O (2.18 Å) bonds per nm², for the two new faces together.", "The slab is bare and stoichiometric. A learned potential (PET-OMat) chose its cut and starting positions, from which r²SCAN relaxed it, with its middle held. A reconstruction may have been missed.", "The remaining notes are on the crystal's structure and ground state.", "The gap of an oxide of Zn, Cd, In or tetravalent Sn in r²SCAN is often half the real one."], "caution": "The crystal's structure or ground state is in some doubt; see the notes after the results.", "values": {"surface_energy_J_per_m2": 1.08, "ionisation_energy_eV": 5.77, "electron_affinity_eV": 4.98, "ionisation_energy_hse06_eV": 6.54, "electron_affinity_hse06_eV": 4.55, "gap_at_face_eV": 0.79, "tensile_surface_stress_averaged_over_directions_N_per_m": -0.5, "outer_atoms_move_out_from_slab_middle_A": {"O": -0.04, "Cd": -0.1}}, "structure": {"cell": {"a": 6.657, "b": 5.757, "c": 5.338}, "sites": [["Cd", "2a", 0, 0.1637, 0], ["Zn", "2a", 0, 0.8226, 0.4986], ["Zn", "4b", 0.2486, 0.3361, 0.5005], ["O", "2a", 0, 0.1585, 0.583], ["O", "2a", 0, 0.8025, 0.129], ["O", "4b", 0.2325, 0.6545, 0.6319]], "relaxed_in": "r²SCAN", "starting_structure": "a calculated one from the Alexandria database", "slab": {"atoms": 80, "thickness_A": 21.8, "surface_cell": {"a": 5.34, "b": 8.8, "gamma": 90.0}}}, "ground_state": {"method": "r²SCAN", "program": "dft", "energy_above_hull_meV_per_atom": 25, "magnetic_order": "none"}, "notes_on_the_results": {"notes": ["The remaining notes are on the crystal's structure and ground state.", "Learned potentials relaxed some other structures of this formula and put them higher, and DFT didn't calculate them, so one may still be lower."]}, "run_times": {"this_property": ["The learned potential PET-OMat, first guess at the structure, which DFT may not use (16 atoms): 10 s on 4 vCPUs (AMD EPYC).", "The learned potential PET-OMat, screening and relaxations of candidate slabs, 3 runs (at most 128 atoms): from 99 s (1 face) to 6.8 min (13 faces) on 16 vCPUs (AMD EPYC), summing to 10 min.", "r²SCAN relaxation in a fixed cell, 8 runs (cell with vacuum): from 16 s (32 atoms, 20 k-points, 4 steps) to 45 s (80 atoms, 15 k-points, 5 steps) on 16 vCPUs (AMD EPYC), summing to 4.0 min.", "r²SCAN single point, 9 runs (cell with vacuum): from 17 s (32 atoms, 30 k-points) to 63 s (80 atoms, 24 k-points) on 16 vCPUs (AMD EPYC), summing to 4.8 min.", "r²SCAN single point, 7 runs: from 18 s (32 atoms, 9 k-points, cell with vacuum) to 35 s (48 atoms, 6 k-points, cell with vacuum) on 4 vCPUs (AMD EPYC), summing to 3.2 min.", "r²SCAN single point with band energies, 4 runs (cell with vacuum): from 49 s (48 atoms, 30 k-points, bands at 22 k-points) to 2.4 min (80 atoms, 24 k-points, bands at 22 k-points) on 16 vCPUs (AMD EPYC), summing to 5.2 min.", "r²SCAN single point with band energies, 2 runs (16 atoms, bands at 1 k-point): 15 s (90 k-points) and 16 s (108 k-points) on 4 vCPUs (AMD EPYC).", "HSE06 single point, 5 runs: from 28 s (16 atoms, 90 k-points) to 83 s (48 atoms, 6 k-points, cell with vacuum) on 16 vCPUs (AMD EPYC), summing to 4.3 min.", "Together these used 7.9 vCPU-hours.", "These runs were for 4 cuts of its faces together."]}}